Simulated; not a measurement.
{"formula": "Cs2LiScAs2", "space_group": "Ibam", "property": "spin–orbit splittings at the band edges", "method": {"name": "r²SCAN with spin–orbit coupling", "program": "dft", "known_error": "In our tests on 11 semiconductors with no atom heavier than tellurium, r²SCAN's split-off energies were typically 5% under the measured ones (in Carrier and Wei, arXiv:cond-mat/0403409), while its gaps are usually too narrow, and its spin splittings have had only one test against measurement (Sakano et al., arXiv:1205.3005)."}, "notes": ["The bands, and so the gap, were made self-consistent with spin–orbit coupling, with no atom moved.", "The crystal has an inversion, which with time reversal keeps every level twofold, so no band's spins are split.", "Coordinates of k are in the reciprocal axes of the conventional cell.", "The remaining notes are on the crystal's structure and ground state.", "The gap in r²SCAN+rVV10 is typically 20 to 30% too narrow, by our tests."], "values": {"r²SCAN_gap_without_the_coupling_eV": 1.38, "r²SCAN_gap_with_the_coupling_eV": 1.38, "valence_top_at": "near k = (0.5, 0, 0)", "conduction_bottom_at": "Γ", "valence_spin_splitting_meV": 0, "valence_spin_splitting_coefficient_α_eV_Å": 0, "conduction_spin_splitting_meV": 0, "conduction_spin_splitting_coefficient_α_eV_Å": 0}, "structure": {"cell": {"a": 6.714, "b": 16.308, "c": 6.746}, "sites": [["Cs", "8j", 0.2146, 0.1807, 0], ["Li", "4a", 0, 0, 0.25], ["Sc", "4b", 0.5, 0, 0.25], ["As", "8j", 0.2324, 0.4178, 0]], "relaxed_in": "r²SCAN+rVV10", "starting_structure": "a guess, made by putting other elements into another crystal's structure, and relaxing or resizing it with learned potentials"}, "ground_state": {"method": "r²SCAN+rVV10", "program": "dft", "energy_above_hull_meV_per_atom": 0, "magnetic_order": "none"}, "notes_on_the_results": {"notes": ["Without the coupling, neither edge is a threefold level that lies clear of the other bands, so no split-off energy is given."]}, "run_times": {"this_property": ["r²SCAN single point, 2 runs (12 atoms): 9 s (32 k-points) and 17 s (120 k-points) on 4 vCPUs (Intel Xeon).", "r²SCAN single point with band energies (12 atoms, 32 k-points, bands at 61 k-points): 9 s on 16 vCPUs (AMD EPYC).", "r²SCAN single point with band energies, 2 runs (12 atoms, 32 k-points): 10 s (bands at 11 k-points) and 12 s (bands at 23 k-points) on 4 vCPUs (AMD EPYC).", "r²SCAN+SOC single point with band energies (12 atoms, 32 k-points, with a search for the band edges over many further k-points): 20 s on 16 vCPUs (AMD EPYC).", "Together these used 11 vCPU-minutes."]}}